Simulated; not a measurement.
{"formula": "PrAlO3", "space_group": "R-3c", "property": "relaxed structure and ground state", "method": {"name": "revPBE", "program": "our DFT code", "in_general": "The crystal is relaxed with density functional theory in our DFT code, a plane-wave PAW code, using revPBE, a GGA functional, with spin. DFT starts from a learned potential's guess (PET-MAD or PET-OMat) where that lies near the starting structure, and from the starting structure too where the guess goes far. A few collinear magnetic orders are tried wherever a moment survives, and the relaxation keeps the starting symmetry unless such an order lowers it. All this is at 0 K, for perfectly ordered crystals, without zero-point energy, spin–orbit coupling, a Hubbard U or long-range dispersion forces.", "caveats": ["Holding 4f in the core can leave false steps in formation energy against La and Lu, which keep it in the valence. We haven't measured them in revPBE. A frozen 4f shell overstates the lanthanides' contraction. In our r²SCAN tests against measured cells, insulators' volumes were typically 2% too large with Pr or Nd and 1 to 2% too small with Dy to Tm, against 0.5% too large with Y, La or Lu.", "Our PAW files hold the 4f electrons of Pr in the core, as those of a trivalent ion, so its 4f moments and levels are left out unless a method treats that shell by name."]}, "notes": ["Pr is calculated as trivalent, with its 4f electrons held in the core, so their moment and levels are left out. Its PAW file is pslibrary's, regenerated by Quantum ESPRESSO 7.5's atomic code with an added f projector that was set by agreement with VASP.", "Holding 4f in the core can leave false steps in formation energy against La and Lu, which keep it in the valence. We haven't measured them in revPBE. A frozen 4f shell overstates the lanthanides' contraction. In our r²SCAN tests against measured cells, insulators' volumes were typically 2% too large with Pr or Nd and 1 to 2% too small with Dy to Tm, against 0.5% too large with Y, La or Lu."], "structure": {"cell": {"a": 5.436, "c": 13.167}, "sites": [["Pr", "6a", 0, 0, 0.25], ["Al", "6b", 0, 0, 0], ["O", "18e", 0.4507, 0, 0.25]], "relaxed_in": "revPBE", "starting_structure": "a calculated one from the Materials Project", "before_relaxation": {"space_group": "R-3c", "cell": {"a": 5.348, "c": 12.972}, "sites": [["Pr", "6a", 0, 0, 0.25], ["Al", "6b", 0, 0, 0], ["O", "18e", 0.4575, 0, 0.25]]}}, "values": {"volume_Å3_per_atom": 11.23, "density_g_per_cm3": 6.38, "formation_energy_eV_per_atom": -3.017, "band_gap_eV": 4.19, "least_direct_gap_eV": 4.22, "magnetic_order_without_4f_moments": "none"}, "notes_on_the_results": {"notes": ["Relaxed PrAlO₃: space group R-3c, 10 atoms in the primitive cell, 11.23 Å³ per atom, 6.38 g/cm³", "Neighbours: Pr has 12 O (3 at 2.45, 6 at 2.71 and 3 at 2.99 Å) [PrO₁₂ cuboctahedron]. Al has 6 O at 1.93 Å [AlO₆ octahedron]. O has 2 Al at 1.93 Å (164° apart) and 4 Pr (1 at 2.45, 2 at 2.71 and 1 at 2.99 Å). The shortest Pr–Al distance is 3.29 Å, Pr–Pr 3.83 Å and Al–Al 3.83 Å.", "Formation energy: −3.017 eV per atom, from double hcp Pr (space group P6_3/mmc), fcc Al (space group Fm-3m) and O₂ molecules.", "Magnetism: no moments survive from a start with parallel spins. Pr's 4f moment is left out, since its 4f electrons are held in the core.", "Band gap (revPBE): 4.19 eV, indirect, from the zone-boundary point k = (0, 0.5, 1) to Γ. The least direct gap is 4.22 eV, at Γ. Here k is in the reciprocal axes of the conventional cell."]}, "run_times": {"this_calculation": ["Our DFT code, revPBE single point, 2 runs (10 atoms): 2 s (7×7×7 k-mesh) and 3 s (108 k-points, spin-polarised) on 4 vCPUs (AMD EPYC).", "Our DFT code, revPBE relaxation (10 atoms, 108 k-points, 6 steps): 6 s on 4 vCPUs (AMD EPYC).", "Our DFT code, revPBE single point with band energies, 2 runs (10 atoms, 108 k-points): 2 s (bands at 16 k-points) and 3 s (bands at 66 k-points) on 4 vCPUs (AMD EPYC).", "Together these used 64 vCPU-seconds."]}}